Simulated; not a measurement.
{"formula": "Ba3Pd3Zn", "space_group": "C2/m", "property": "electric field gradients and quadrupole couplings", "method": {"name": "r²SCAN", "program": "our DFT code", "known_error": "In our tests on 74 crystals, 83 quadrupole couplings of various elements lay typically 10% from the measured ones, and within 25% four times in five, though small ones can be far off."}, "notes": ["The gradients are for atoms at rest. Vzz is the tensor's principal value of largest size. A coupling is the size of eQVzz/h, for the isotope's tabulated quadrupole moment Q (Stone, IAEA, INDC(NDS)-0833, 2021). A site's number counts its element's sites in the structure's order."], "caution": "Some of these results are doubtful; see the notes after them.", "structure": {"cell": {"a": 11.821, "b": 4.541, "c": 15.832, "beta": 111.55}, "sites": [["Ba", "4i", 0.0283, 0, 0.3847], ["Ba", "4i", 0.0985, 0, 0.9228], ["Ba", "4i", 0.2467, 0, 0.2352], ["Pd", "4i", 0.3594, 0, 0.4597], ["Pd", "4i", 0.3918, 0, 0.9203], ["Pd", "4i", 0.4369, 0, 0.7545], ["Zn", "4i", 0.2572, 0, 0.589]], "relaxed_in": "r²SCAN", "starting_structure": "a calculated one from the Alexandria database"}, "values": {"sites": {"Ba1": {"Vzz_1e21_V_per_m2": 7.63, "asymmetry": 0.58, "isotope": "137Ba", "quadrupole_coupling_size_MHz": 43.5, "highest_NQR_line_MHz": 23.0}, "Ba2": {"Vzz_1e21_V_per_m2": -5.25, "asymmetry": 0.33, "isotope": "137Ba", "quadrupole_coupling_size_MHz": 30.0, "highest_NQR_line_MHz": 15.3}, "Ba3": {"Vzz_1e21_V_per_m2": 4.44, "asymmetry": 0.22, "isotope": "137Ba", "quadrupole_coupling_size_MHz": 25.3, "highest_NQR_line_MHz": 12.8}, "Pd1": {"Vzz_1e21_V_per_m2": 6.21, "asymmetry": 0.6, "isotope": "105Pd", "quadrupole_coupling_size_MHz": 99.1, "highest_NQR_line_MHz": 28.0}, "Pd2": {"Vzz_1e21_V_per_m2": 8.28, "asymmetry": 0.52, "isotope": "105Pd", "quadrupole_coupling_size_MHz": 132, "highest_NQR_line_MHz": 37.8}, "Pd3": {"Vzz_1e21_V_per_m2": 8.33, "asymmetry": 0.74, "isotope": "105Pd", "quadrupole_coupling_size_MHz": 133, "highest_NQR_line_MHz": 36.8}, "Zn": {"Vzz_1e21_V_per_m2": 2.75, "asymmetry": 0.36, "Vzz_axis": "at 73° to its shortest bond (to Pd)", "isotope": "67Zn", "quadrupole_coupling_size_MHz": 8.11, "highest_NQR_line_MHz": 2.38}}}, "ground_state": {"method": "r²SCAN", "program": "our DFT code", "energy_above_hull_meV_per_atom": 21, "magnetic_order": "none"}, "notes_on_the_results": {"notes": ["The gradient at Pd1, Pd2 and Pd3 is what is left of large parts that cancel. In our repeats of gradients over 0.3 × 10²¹ V/m² that passed our other checks, our DFT code's and VASP's sizes differed by over a quarter at 3 of 36 sites of Pd and 12 of 55 of Pt.", "At Ba1, Ba2, Ba3, Pd1, Pd2 and Pd3, a coarser mesh of k-points may change the gradient by up to a quarter, or by 0.04 × 10²¹ V/m² where it is small."]}, "run_times": {"this_property": ["Our DFT code, r²SCAN single point with electric field gradients, 2 runs (14 atoms): 25 s (288 k-points) and 27 s (540 k-points) on 16 vCPUs (AMD EPYC)."]}}